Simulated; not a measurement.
{"formula": "Sc3VO6", "space_group": "R-3", "property": "thermal expansion", "method": {"name": "the quasi-harmonic approximation to first order (Grüneisen's relation), by finite displacements in r²SCAN+U", "program": "The DFT code for the forces and stresses, with our own scripts for the phonons and their sums", "known_error": "In our test of r²SCAN on 31 insulators without moments, mostly simple and all bonded in three dimensions, the mean coefficient near 300 K was typically 9% from the measured one, and nine in ten were within 20%, while the seven whose axes were compared, all uniaxial, were typically 1 × 10⁻⁶/K off along an axis and 4 at worst, which a crystal that expands more may exceed."}, "notes": ["The phonons are frozen waves at 2 special wavevectors, in supercells of up to 40 atoms, with the crystal pulled and pushed by up to 0.8%.", "The modes and the stiffness are kept as at 0 K, so above 300 K a real crystal's coefficient usually rises further than these do.", "The full quasi-harmonic approximation, which lets the crystal soften as it swells and here, as a simplification, takes each frequency as a straight line in the strain, tends to overshoot in insulators.", "The listed modes are at the volume of 0 K, and their Grüneisen parameters are for pressure from all sides. A single mode's is less sure than a group's, above all at a low frequency.", "Left out are defects, melting and other changes of phase, and any anharmonicity beyond the modes' shift with strain.", "The spins are held in their order of 0 K at every temperature, so the change of volume as that order is lost, as in Invar, is left out too, as is their heat capacity.", "Heat's excitation of an ion's low-lying d or f levels isn't calculated, so where such levels are unequally filled the axes can be far off.", "A mean coefficient is over the directions, and at one temperature unless a range is named. The bulk moduli are Reuss's bound. Those at 0 and 300 K are the static lattice's at those temperatures' volumes, so they have only the softening that comes from swelling. The modes are grouped by frequency, and their Grüneisen parameters are weighted by heat capacity. Those, the thermal pressures and any compliances are at the volume of 0 K with zero-point motion, and the mean coefficient is the thermal pressure over three times the modulus there.", "Wavevectors q are in the reciprocal axes of the conventional cell.", "The remaining notes are on the crystal's structure and ground state.", "In our tests on oxides, the gap in r²SCAN with a U missed measured ones by 0.5 eV on average, and was about as often too wide as too narrow.", "r²SCAN+U can choose the wrong magnetic order, or give one to a crystal that really has none."], "caution": "The crystal's structure or ground state is in some doubt; see the notes after the results.", "values": {"mean_linear_expansion_at_300_K_1e-6_per_K": 7.0, "expansion_by_axis_at_300_K_1e-6_per_K": {"a": 9.2, "b": 9.2, "c": 2.5}, "thermal_pressure_by_axis_at_300_K_MPa_per_K": {"a": 4.3, "b": 4.3, "c": 3.2}, "compliances_at_0_K_per_TPa": {"S11 + S12": 3.68, "S13": -2.04, "S33": 6.27}, "mean_linear_expansion_by_temperature_1e-6_per_K": {"100 K": 2.0, "200 K": 5.3, "300 K": 7.0, "400 K": 7.8, "500 K": 8.3, "700 K": 8.7, "1000 K": 9.0, "1300 K": 9.1}, "mean_linear_expansion_from_300_to_1000_K_1e-6_per_K": 8.5, "fully_quasi_harmonic_expansion_at_300_K_1e-6_per_K": 7.2, "mean_gruneisen_parameter_at_300_K": 1.41, "mean_frequency_by_third_of_the_modes_cm-1": {"lowest": 204, "middle": 356, "highest": 543}, "gruneisen_parameter_by_third_of_the_modes": {"lowest": 1.2, "middle": 1.6, "highest": 1.5}, "part_of_mean_expansion_by_third_of_the_modes_1e-6_per_K": {"lowest": 2.4, "middle": 2.7, "highest": 1.9}, "thermal_pressure_at_300_K_MPa_per_K": 3.8, "zero_point_swelling_percent_of_volume": 0.74, "volume_at_300_K_Å3_per_atom": 11.62, "density_at_300_K_g_per_cm3": 4.03, "static_bulk_modulus_GPa": 188, "bulk_modulus_at_0_K_GPa": 184, "bulk_modulus_at_300_K_GPa": 181, "heat_capacity_at_constant_pressure_at_300_K_J_per_K_mol_atoms": 19.2, "specific_heat_at_300_K_J_per_g_K": 0.683, "calculated_wavevectors": [{"at": "q = (1/2, 0, 1/2)", "percent_of_zone": 50.0, "modes_as_cm-1_and_gruneisen_parameter": [[105, -0.1], [107, 0.2], [112, 0.6], [128, 0.8], [147, 1.5], [193, 0.42], [196, 0.87], [196, 1.67], [206, 1.28], [213, 0.84], [218, 0.74], [222, 1.29], [223, 1.38], [224, 1.9], [236, 1.63], [247, 2.12], [248, 1.74], [265, 1.33], [274, 1.67], [287, 1.88], [289, 1.45], [291, 1.24], [306, 1.91], [322, 2.28], [328, 1.42], [331, 1.69], [333, 1.54], [344, 1.39], [350, 1.42], [352, 1.75], [367, 1.41], [375, 1.65], [377, 1.84], [380, 0.91], [392, 1.35], [397, 1.77], [405, 1.25], [408, 1.42], [414, 1.58], [421, 1.86], [428, 1.25], [428, 1.61], [436, 1.82], [448, 1.9], [462, 1.41], [470, 1.56], [486, 1.75], [488, 1.45], [498, 1.59], [502, 1.41], [537, 1.42], [537, 1.69], [579, 1.33], [594, 1.28], [614, 1.31], [618, 1.32], [651, 1.3], [661, 1.21], [699, 1.25], [704, 1.24]]}, {"at": "q = (0, 1/2, 1)", "percent_of_zone": 50.0, "modes_as_cm-1_and_gruneisen_parameter": [[126, 4.0], [134, -0.2], [144, 1.7], [145, 0.1], [151, 0.9], [161, 0.2], [166, 0.4], [182, 1.0], [196, 0.64], [205, 1.44], [211, 0.5], [222, 2.73], [236, 1.33], [248, 1.34], [250, 1.32], [256, 1.29], [257, 1.92], [274, 1.78], [277, 1.12], [282, 1.77], [282, 1.67], [300, 1.06], [301, 1.08], [312, 1.22], [314, 1.64], [316, 1.92], [327, 1.13], [331, 2.21], [345, 1.96], [357, 1.42], [358, 2.12], [360, 1.62], [369, 1.38], [372, 1.55], [378, 1.66], [391, 1.85], [401, 1.71], [408, 2.45], [415, 1.62], [417, 1.04], [421, 1.28], [431, 1.74], [435, 1.07], [451, 1.78], [454, 1.73], [460, 1.71], [483, 1.21], [490, 1.45], [500, 1.67], [525, 1.6], [542, 1.69], [558, 1.23], [564, 1.61], [603, 1.13], [615, 1.35], [616, 1.17], [653, 1.21], [674, 1.28], [692, 1.29], [710, 1.24]]}]}, "structure": {"cell": {"a": 8.818, "c": 10.244}, "sites": [["Sc", "18f", 0.0427, 0.2678, 0.2046], ["V", "3a", 0, 0, 0], ["V", "3b", 0, 0, 0.5], ["O", "18f", 0.0243, 0.2101, 0.4002], ["O", "18f", 0.027, 0.1873, 0.8768]], "relaxed_in": "r²SCAN+U (U = 1 eV on V)", "starting_structure": "a calculated one from the Alexandria database"}, "ground_state": {"method": "r²SCAN+U", "program": "dft", "energy_above_hull_meV_per_atom": 3, "magnetic_order": "ferromagnetic", "kind_of_order_is_decided_in_this_method": false}, "notes_on_the_results": {"notes": ["As a check, a set that samples the zone more coarsely (one special wavevector, in a supercell of 40 atoms) gives a mean coefficient of 7.1 × 10⁻⁶/K and a mean Grüneisen parameter of 1.43, both at 300 K. Along an axis the two sets' coefficients differ by up to 0.3 × 10⁻⁶/K. Both sets were chosen by the learned potential PET-OMat, which gives 7.9 × 10⁻⁶/K for the mean coefficient at 300 K, on a structure that the potential relaxed and DFT didn't.", "In the coarser set of wavevectors, the Grüneisen parameters of the groups of modes differ by up to 0.05, and their mean frequencies by up to 1%.", "Modes with a negative Grüneisen parameter cancel under 1% of what the rest adds to the mean coefficient. In the coarser set that share is 0%.", "In DFT the crystal has no imaginary mode at the wavevectors that were calculated for these numbers, near the volume that zero-point motion gives it. It is stable throughout the zone in the learned potential PET-OMat, on a structure that the potential relaxed and DFT didn't.", "A separate calculation of its harmonic spectrum, by frozen waves, found no imaginary mode at its own wavevectors.", "The remaining notes are on the crystal's structure and ground state.", "The magnetic order is undecided, since the lowest states are too close to rank with confidence.", "The gap depends on the order: in r²SCAN+U and on the same k-points, another state, with opposed spins and no net moment, has a gap that is 0.17 eV wider."]}, "run_times": {"this_property": ["The learned potential PET-OMat, relaxation, and quasi-harmonic phonons in supercells (20-atom unit cell): 3.0 min on 4 vCPUs (AMD EPYC).", "r²SCAN+U single point, 280 runs (spin-polarised): from 9 s (20 atoms, 108 k-points) to 3.6 min (40 atoms, 48 k-points) on 16 vCPUs, summing to 8.5 h.", "Together these used 136 vCPU-hours."]}}